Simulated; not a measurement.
{"material": "monolayer WS₂ on Nb₂CS₂", "family": "contacts to monolayer semiconductors", "design": {"channel": "WS2", "contact": "Nb2CS2", "face": null}, "system": "monolayer WS₂ on Nb₂CS₂", "channel": "WS₂", "contact": "Nb₂CS₂", "contact_structure": "sulfur-ended MXene", "contact_face": "(0001)", "method": "One unstrained sheet on a slab of the contact, relaxed in r²SCAN+rVV10 by our DFT code, with 0.1 eV of Gaussian smearing, from a structure that the learned potential PET-MAD had chosen and relaxed. The free sheet's HSE06 band edges, with spin–orbit shifts from r²SCAN in VASP, are placed by the electrostatic potential at the sheet's innermost atoms. The values are the cells' weighted mean.", "check_against_measurements": {"summary": "Against published spectra of 18 monolayers on clean conductors (such as those of Bruix et al.), hole barriers were 0.20 eV off (root mean square, and 0.64 at worst), and the change from one channel to another 0.13 eV off, while three monolayer transistors' electron barriers (Xing et al. and Liu et al.) were 0.16 to 0.63 eV under the calculated ones. The change from one contact to another is much less sure: in those spectra it was 0.23 eV off, no better than predicting no change (0.20), and in devices, mostly of thicker flakes that were calculated as one sheet, it was 0.34 eV off against 0.42, a gain that rests on one laboratory's series, with only 5 of 14 large calculated changes measured at half their size or more. One more measured contact gave no result, as its relaxation didn't settle. A later comparison, with one spectrum each of MoSSe, WSSe, PtTe₂, phosphorene, arsenene and PbI₂ (such as that of Sakano et al.), was worse: their hole barriers were 0.38 eV off (0.73 for phosphorene), and a change of channel 0.41 eV, against 0.73 for predicting none. Beyond those, only the dichalcogenides of Mo and W, PtSe₂, InSe and GaSe were compared. The other properties, the metallic compounds and most of the other contacts weren't.", "properties": {"electron barrier": {"bar": "missed, with an error of 0.23 eV in a change of contact in spectra, against 0.20 for predicting no change, though it met the bar in devices and, over all the spectra, for a change of channel", "least_change_taken_as_resolved": "0.45 eV"}, "hole barrier": {"bar": "missed, with an error of 0.23 eV in a change of contact in spectra, against 0.20 for predicting no change, though it met the bar in devices and, over all the spectra, for a change of channel", "least_change_taken_as_resolved": "0.45 eV"}}, "failed": {"a barrier's change between two contacts, against spectra": "an error in a change of 0.23 eV, against a bar of 0.40 and 0.20 for predicting no change, though it beat that against devices"}}, "limits": "This is an ideal, clean and static contact to an undoped sheet, unlike a metal that is evaporated straight onto one. The free sheet's edges are moved rigidly, which leaves out the contact's screening of the gap and the mixing of their states. Barriers read from transistors can be far lower. Only pure Fe, Co and Ni have spin, and no charge density wave is looked for, though a contact's free top layer can relax into one. The sheet can shift one thin slab's work function by up to about 0.3 eV.", "definitions": "The electron barrier is the sheet's conduction edge less the Fermi level, and the hole barrier the Fermi level less its valence edge. The spacing is between the two facing planes of atoms. The work of separation parts the two without letting either relax.", "free_sheet": {"structure": "2H", "lattice_A": [3.17, 3.17], "ionisation_energy_eV": 5.89, "electron_affinity_eV": 3.823}, "values": {"electron_barrier_eV": 1.739, "hole_barrier_eV": 0.327, "work_function_of_slab_underside_eV": 5.784, "vacuum_level_change_on_adding_sheet_eV": -0.212, "rigid_work_of_separation_J_per_m2": 0.323, "spacing_between_outer_planes_A": 3.262}, "cells": [{"contact_thickness": "2 layers", "contact_strains": [-0.0334, -0.0334], "area_A2": 8.7, "weight": 0.154, "values": {"electron_barrier_eV": 1.603, "hole_barrier_eV": 0.463, "work_function_of_slab_underside_eV": 5.622, "vacuum_level_change_on_adding_sheet_eV": -0.186, "rigid_work_of_separation_J_per_m2": 0.386, "spacing_between_outer_planes_A": 3.061}, "largest_force_eV_per_A": 0.009, "structure_from_learned_potential": {"cell_A": [[3.17, 0.0, 0.0], [-1.585, 2.745, 0.0], [0.0, 0.0, 35.163]], "symbols": ["W", "S", "S", "S", "Nb", "C", "Nb", "S", "S", "Nb", "C", "Nb", "S"], "positions_A": [[1.581, 2.75, 26.601], [1.581, 4.581, 28.163], [1.583, 4.579, 25.038], [-0.002, 0.001, 21.879], [1.584, 0.914, 20.213], [-0.002, 1.832, 18.99], [-0.002, 0.001, 17.767], [1.585, 0.915, 16.096], [0.0, 0.0, 12.795], [1.585, 0.915, 11.123], [0.0, 1.83, 9.898], [0.0, 0.0, 8.674], [1.585, 0.915, 7.0]]}, "structure_after_dft": {"cell_A": [[3.17, 0.0, 0.0], [-1.585, 2.745, 0.0], [0.0, 0.0, 35.163]], "symbols": ["W", "S", "S", "S", "Nb", "C", "Nb", "S", "S", "Nb", "C", "Nb", "S"], "positions_A": [[1.585, 2.749, 26.405], [1.586, 4.579, 27.967], [1.586, 4.579, 24.843], [0.0, 0.0, 21.782], [1.585, 0.915, 20.109], [0.0, 1.83, 18.896], [0.0, 0.0, 17.681], [1.585, 0.915, 16.008], [0.0, 0.0, 12.992], [1.585, 0.915, 11.318], [0.0, 1.83, 10.102], [0.0, 0.0, 8.889], [1.585, 0.915, 7.215]]}}, {"contact_thickness": "2 layers", "contact_strains": [0.0061, 0.0061], "area_A2": 113.1, "weight": 0.846, "values": {"electron_barrier_eV": 1.764, "hole_barrier_eV": 0.303, "work_function_of_slab_underside_eV": 5.813, "vacuum_level_change_on_adding_sheet_eV": -0.217, "rigid_work_of_separation_J_per_m2": 0.312, "spacing_between_outer_planes_A": 3.299}, "largest_force_eV_per_A": 0.01, "structure_from_learned_potential": {"cell_A": [[-3.17, 10.98, 0.0], [-7.924, -8.235, 0.0], [0.0, 0.0, 34.975]], "symbols": ["W", "S", "S", "W", "S", "S", "W", "S", "S", "W", "S", "S", "W", "S", "S", "W", "S", "S", "W", "S", "S", "W", "S", "S", "W", "S", "S", "W", "S", "S", "W", "S", "S", "W", "S", "S", "W", "S", "S", "S", "S", "S", "S", "S", "S", "S", "S", "S", "S", "S", "S", "Nb", "Nb", "Nb", "Nb", "Nb", "Nb", "Nb", "Nb", "Nb", "Nb", "Nb", "Nb", "C", "C", "C", "C", "C", "C", "C", "C", "C", "C", "C", "C", "Nb", "Nb", "Nb", "Nb", "Nb", "Nb", "Nb", "Nb", "Nb", "Nb", "Nb", "Nb", "S", "S", "S", "S", "S", "S", "S", "S", "S", "S", "S", "S", "S", "S", "S", "S", "S", "S", "S", "S", "S", "S", "S", "S", "Nb", "Nb", "Nb", "Nb", "Nb", "Nb", "Nb", "Nb", "Nb", "Nb", "Nb", "Nb", "C", "C", "C", "C", "C", "C", "C", "C", "C", "C", "C", "C", "Nb", "Nb", "Nb", "Nb", "Nb", "Nb", "Nb", "Nb", "Nb", "Nb", "Nb", "Nb", "S", "S", "S", "S", "S", "S", "S", "S", "S", "S", "S", "S"], "positions_A": [[-10.027, 1.002, 26.413], [-10.028, 2.835, 27.971], [-10.02, 2.829, 24.846], [-11.614, 3.745, 26.405], [-11.619, 5.574, 27.969], [-11.619, 5.574, 24.842], [-13.206, 6.488, 26.407], [-13.205, 8.319, 27.974], [-13.209, 8.322, 24.855], [-8.442, 3.746, 26.407], [-8.446, 5.576, 27.97], [-8.445, 5.574, 24.842], [-10.034, 6.486, 26.407], [-10.031, 8.316, 27.972], [-10.038, 8.312, 24.846], [-11.618, 9.23, 26.414], [-11.612, 11.065, 27.975], [-11.61, 11.057, 24.855], [-6.864, 6.493, 26.406], [-6.863, 8.324, 27.969], [-6.86, 8.323, 24.842], [-8.448, 9.232, 26.405], [-8.443, 11.064, 27.968], [-8.444, 11.058, 24.841], [-10.027, 11.977, 26.408], [-10.028, 13.811, 27.969], [-10.026, 13.807, 24.843], [-3.696, 6.495, 26.413], [-3.694, 8.327, 27.974], [-3.685, 8.328, 24.853], [-5.278, 9.24, 26.407], [-5.277, 11.069, 27.968], [-5.272, 11.068, 24.841], [-6.862, 11.98, 26.402], [-6.865, 13.809, 27.968], [-6.866, 13.811, 24.841], [-8.448, 14.727, 26.405], [-8.451, 16.558, 27.971], [-8.448, 16.564, 24.845], [-0.011, -0.002, 21.502], [-1.576, 5.489, 21.495], [-2.375, 2.285, 21.503], [-3.174, -0.917, 21.504], [-3.962, -4.122, 21.505], [-3.968, 7.767, 21.497], [-4.752, 4.567, 21.502], [-5.549, 1.378, 21.503], [-6.336, -1.822, 21.501], [-7.129, -5.03, 21.505], [-7.931, 3.661, 21.504], [-8.723, 0.464, 21.494], [-9.774, 4.117, 19.889], [-8.184, -1.37, 19.886], [-1.051, 3.657, 19.886], [-1.851, 0.455, 19.886], [-5.813, 8.232, 19.887], [-2.645, 9.149, 19.886], [-3.431, 5.943, 19.887], [-4.223, 2.744, 19.886], [-5.018, -0.455, 19.887], [-5.808, -3.66, 19.889], [-6.603, 5.03, 19.889], [-7.396, 1.834, 19.887], [-0.529, 1.829, 18.708], [-2.114, 7.32, 18.708], [-2.904, 4.117, 18.707], [-3.7, 0.917, 18.706], [-4.493, -2.285, 18.708], [-4.495, 9.606, 18.707], [-5.284, 6.404, 18.709], [-6.076, 3.205, 18.708], [-6.869, 0.005, 18.707], [-7.659, -3.2, 18.708], [-8.454, 5.491, 18.71], [-9.248, 2.289, 18.708], [-0.003, -0.0, 17.53], [-1.585, 5.49, 17.529], [-2.378, 2.287, 17.529], [-3.172, -0.915, 17.529], [-3.964, -4.118, 17.531], [-3.964, 7.776, 17.529], [-4.756, 4.574, 17.53], [-5.548, 1.374, 17.529], [-6.34, -1.829, 17.53], [-7.132, -5.032, 17.53], [-7.926, 3.661, 17.53], [-8.719, 0.459, 17.529], [-9.773, 4.117, 15.917], [-8.188, -1.372, 15.917], [-1.056, 3.66, 15.917], [-1.849, 0.458, 15.917], [-5.811, 8.235, 15.917], [-2.641, 9.15, 15.917], [-3.434, 5.947, 15.917], [-4.226, 2.745, 15.917], [-5.018, -0.458, 15.917], [-5.811, -3.66, 15.917], [-6.603, 5.032, 15.917], [-7.396, 1.83, 15.917], [0.0, 0.0, 12.59], [-1.585, 5.49, 12.59], [-2.377, 2.287, 12.59], [-3.17, -0.915, 12.59], [-3.962, -4.117, 12.59], [-3.962, 7.777, 12.59], [-4.754, 4.575, 12.59], [-5.547, 1.372, 12.59], [-6.339, -1.83, 12.59], [-7.132, -5.032, 12.59], [-7.924, 3.66, 12.59], [-8.716, 0.458, 12.59], [-9.773, 4.117, 10.977], [-8.188, -1.372, 10.977], [-1.056, 3.66, 10.977], [-1.849, 0.458, 10.977], [-5.811, 8.235, 10.977], [-2.641, 9.15, 10.977], [-3.434, 5.947, 10.977], [-4.226, 2.745, 10.977], [-5.018, -0.458, 10.977], [-5.811, -3.66, 10.977], [-6.603, 5.032, 10.977], [-7.396, 1.83, 10.977], [-0.528, 1.83, 9.793], [-2.113, 7.32, 9.793], [-2.905, 4.117, 9.793], [-3.698, 0.915, 9.793], [-4.49, -2.287, 9.793], [-4.49, 9.607, 9.793], [-5.283, 6.405, 9.793], [-6.075, 3.202, 9.793], [-6.867, 0.0, 9.793], [-7.66, -3.202, 9.793], [-8.452, 5.49, 9.793], [-9.244, 2.287, 9.793], [0.0, 0.0, 8.616], [-1.585, 5.49, 8.616], [-2.377, 2.287, 8.616], [-3.17, -0.915, 8.616], [-3.962, -4.117, 8.616], [-3.962, 7.777, 8.616], [-4.754, 4.575, 8.616], [-5.547, 1.372, 8.616], [-6.339, -1.83, 8.616], [-7.132, -5.032, 8.616], [-7.924, 3.66, 8.616], [-8.716, 0.458, 8.616], [-9.773, 4.117, 7.0], [-8.188, -1.372, 7.0], [-1.056, 3.66, 7.0], [-1.849, 0.458, 7.0], [-5.811, 8.235, 7.0], [-2.641, 9.15, 7.0], [-3.434, 5.947, 7.0], [-4.226, 2.745, 7.0], [-5.018, -0.458, 7.0], [-5.811, -3.66, 7.0], [-6.603, 5.032, 7.0], [-7.396, 1.83, 7.0]]}, "structure_after_dft": {"cell_A": [[-3.17, 10.98, 0.0], [-7.924, -8.235, 0.0], [0.0, 0.0, 34.975]], "symbols": ["W", "S", "S", "W", "S", "S", "W", "S", "S", "W", "S", "S", "W", "S", "S", "W", "S", "S", "W", "S", "S", "W", "S", "S", "W", "S", "S", "W", "S", "S", "W", "S", "S", "W", "S", "S", "W", "S", "S", "S", "S", "S", "S", "S", "S", "S", "S", "S", "S", "S", "S", "Nb", "Nb", "Nb", "Nb", "Nb", "Nb", "Nb", "Nb", "Nb", "Nb", "Nb", "Nb", "C", "C", "C", "C", "C", "C", "C", "C", "C", "C", "C", "C", "Nb", "Nb", "Nb", "Nb", "Nb", "Nb", "Nb", "Nb", "Nb", "Nb", "Nb", "Nb", "S", "S", "S", "S", "S", "S", "S", "S", "S", "S", "S", "S", "S", "S", "S", "S", "S", "S", "S", "S", "S", "S", "S", "S", "Nb", "Nb", "Nb", "Nb", "Nb", "Nb", "Nb", "Nb", "Nb", "Nb", "Nb", "Nb", "C", "C", "C", "C", "C", "C", "C", "C", "C", "C", "C", "C", "Nb", "Nb", "Nb", "Nb", "Nb", "Nb", "Nb", "Nb", "Nb", "Nb", "Nb", "Nb", "S", "S", "S", "S", "S", "S", "S", "S", "S", "S", "S", "S"], "positions_A": [[-10.024, 1.004, 26.272], [-10.026, 2.838, 27.826], [-10.019, 2.828, 24.702], [-11.612, 3.746, 26.257], [-11.617, 5.574, 27.822], [-11.619, 5.576, 24.695], [-13.203, 6.49, 26.262], [-13.204, 8.317, 27.833], [-13.207, 8.326, 24.715], [-8.44, 3.747, 26.259], [-8.444, 5.576, 27.821], [-8.445, 5.576, 24.692], [-10.032, 6.487, 26.26], [-10.027, 8.315, 27.827], [-10.039, 8.314, 24.704], [-11.616, 9.232, 26.274], [-11.608, 11.066, 27.834], [-11.612, 11.058, 24.716], [-6.863, 6.495, 26.258], [-6.861, 8.324, 27.821], [-6.86, 8.325, 24.694], [-8.446, 9.233, 26.259], [-8.439, 11.064, 27.82], [-8.446, 11.059, 24.694], [-10.025, 11.979, 26.263], [-10.026, 13.812, 27.822], [-10.025, 13.808, 24.696], [-3.694, 6.496, 26.271], [-3.693, 8.328, 27.832], [-3.683, 8.329, 24.713], [-5.276, 9.241, 26.26], [-5.276, 11.071, 27.819], [-5.27, 11.068, 24.691], [-6.86, 11.981, 26.252], [-6.864, 13.808, 27.819], [-6.864, 13.816, 24.692], [-8.446, 14.729, 26.258], [-8.451, 16.557, 27.825], [-8.446, 16.567, 24.7], [-0.009, -0.002, 21.401], [-1.576, 5.489, 21.392], [-2.374, 2.285, 21.404], [-3.173, -0.916, 21.405], [-3.961, -4.12, 21.408], [-3.965, 7.769, 21.394], [-4.75, 4.568, 21.403], [-5.547, 1.378, 21.404], [-6.335, -1.821, 21.4], [-7.128, -5.03, 21.406], [-7.929, 3.662, 21.407], [-8.721, 0.463, 21.391], [-9.774, 4.117, 19.792], [-8.186, -1.37, 19.787], [-1.053, 3.657, 19.79], [-1.851, 0.456, 19.789], [-5.814, 8.234, 19.79], [-2.645, 9.15, 19.788], [-3.432, 5.944, 19.788], [-4.224, 2.744, 19.79], [-5.018, -0.454, 19.789], [-5.81, -3.659, 19.793], [-6.603, 5.032, 19.793], [-7.395, 1.834, 19.79], [-0.528, 1.828, 18.604], [-2.113, 7.319, 18.603], [-2.904, 4.116, 18.603], [-3.698, 0.915, 18.603], [-4.491, -2.287, 18.605], [-4.493, 9.606, 18.603], [-5.283, 6.404, 18.605], [-6.074, 3.203, 18.605], [-6.867, 0.003, 18.603], [-7.658, -3.202, 18.604], [-8.452, 5.49, 18.607], [-9.246, 2.288, 18.604], [-0.001, 0.0, 17.419], [-1.584, 5.489, 17.418], [-2.377, 2.287, 17.419], [-3.17, -0.915, 17.419], [-3.962, -4.118, 17.42], [-3.963, 7.776, 17.419], [-4.755, 4.574, 17.419], [-5.547, 1.373, 17.419], [-6.338, -1.83, 17.419], [-7.13, -5.032, 17.42], [-7.924, 3.661, 17.42], [-8.716, 0.458, 17.418], [-9.773, 4.117, 15.806], [-8.188, -1.372, 15.806], [-1.056, 3.66, 15.806], [-1.849, 0.458, 15.806], [-5.811, 8.235, 15.806], [-2.641, 9.15, 15.806], [-3.434, 5.947, 15.806], [-4.226, 2.745, 15.806], [-5.018, -0.458, 15.806], [-5.811, -3.66, 15.806], [-6.603, 5.032, 15.806], [-7.396, 1.83, 15.806], [0.0, 0.0, 12.798], [-1.585, 5.49, 12.798], [-2.377, 2.287, 12.798], [-3.17, -0.915, 12.798], [-3.962, -4.117, 12.798], [-3.962, 7.777, 12.798], [-4.754, 4.575, 12.798], [-5.547, 1.372, 12.798], [-6.339, -1.83, 12.798], [-7.132, -5.032, 12.798], [-7.924, 3.66, 12.798], [-8.716, 0.458, 12.798], [-9.773, 4.117, 11.186], [-8.188, -1.372, 11.186], [-1.056, 3.66, 11.186], [-1.849, 0.458, 11.186], [-5.811, 8.235, 11.186], [-2.641, 9.15, 11.186], [-3.434, 5.947, 11.186], [-4.226, 2.745, 11.186], [-5.018, -0.458, 11.186], [-5.811, -3.66, 11.186], [-6.603, 5.032, 11.186], [-7.396, 1.83, 11.186], [-0.528, 1.83, 9.999], [-2.113, 7.32, 9.999], [-2.905, 4.117, 9.999], [-3.698, 0.915, 9.999], [-4.49, -2.287, 9.999], [-4.49, 9.607, 9.999], [-5.283, 6.405, 9.999], [-6.075, 3.202, 9.999], [-6.867, 0.0, 9.999], [-7.66, -3.202, 9.999], [-8.452, 5.49, 9.999], [-9.244, 2.287, 9.999], [0.0, 0.0, 8.815], [-1.585, 5.49, 8.815], [-2.377, 2.287, 8.815], [-3.17, -0.915, 8.815], [-3.962, -4.117, 8.815], [-3.962, 7.777, 8.815], [-4.754, 4.575, 8.815], [-5.547, 1.372, 8.815], [-6.339, -1.83, 8.815], [-7.132, -5.032, 8.815], [-7.924, 3.66, 8.815], [-8.716, 0.458, 8.815], [-9.773, 4.117, 7.202], [-8.188, -1.372, 7.202], [-1.056, 3.66, 7.202], [-1.849, 0.458, 7.202], [-5.811, 8.235, 7.202], [-2.641, 9.15, 7.202], [-3.434, 5.947, 7.202], [-4.226, 2.745, 7.202], [-5.018, -0.458, 7.202], [-5.811, -3.66, 7.202], [-6.603, 5.032, 7.202], [-7.396, 1.83, 7.202]]}}], "run_times": ["starting structure from the learned potential PET-MAD, 2 runs (13 to 159 atoms): 18 to 50 s each on 16 vCPUs (AMD EPYC).", "r²SCAN+rVV10 relaxation in our DFT code (13 atoms): 52 s on 16 vCPUs (AMD EPYC).", "r²SCAN+rVV10 single point in our DFT code (13 atoms): 56 s on 16 vCPUs (Intel Xeon).", "r²SCAN+rVV10 single points on the whole and its two parts in our DFT code (13 atoms): 50 s on 16 vCPUs (Intel Xeon).", "r²SCAN+rVV10 relaxation in our DFT code (159 atoms): 507 s on 60 vCPUs (AMD EPYC).", "r²SCAN+rVV10 single point in our DFT code (159 atoms): 231 s on 60 vCPUs (AMD EPYC).", "r²SCAN+rVV10 single points on the whole and its two parts in our DFT code (159 atoms): 147 s on 60 vCPUs (AMD EPYC)."]}